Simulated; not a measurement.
{"formula": "Mn3S4", "space_group": "Fd-3m", "property": "optical response and colour of a metal", "method": {"name": "r²SCAN", "program": "dft", "known_error": "In our tests on 21 metals, its reflectance near 633 nm missed the measured one by 4 percentage points in the median, but by 19 to 28 in copper, TiN and AuAl₂, and in an earlier test by 38 in VN."}, "notes": ["The spectrum is that of independent particles, without local fields or spin–orbit coupling. The free electrons' damping isn't calculated, but taken as 0.1 eV. The transitions between bands are smeared by 0.1 eV, and their lifetimes, which would smooth peaks and dips, are left out.", "A reflectance is a flat surface's at normal incidence, and the colour is that of its mirror reflection in daylight. They and ε are means over polarisations. The film is free-standing and has that mean ε, and the sunlight is AM1.5G. The sphere is far smaller than the wavelength, and a value for a range is a mean over photon energy. The dip is the lowest clear local minimum from 390 to 750 nm, and its place is only rough.", "These are the figures of the magnetic order that is given, and can change much with that order. The plasma energy and colour can be far off if the moments are false.", "The lowest plasmon is taken as the first energy at which ε₁ rises through zero with an ε₂ under 2, or under 5 if that zero is sharp. The strongest peak of energy loss can lie far higher. Over 8 eV ε₁ often grazes zero, so the plasmon can be many eV wide, and another zero could have counted. Its energy hasn't been tested against measurement.", "The remaining notes are on the crystal's structure and ground state.", "Without a U, r²SCAN can turn an insulating sulfide or selenide with moments into a metal, as r²SCAN did GaV₄S₈ in our tests, though most such metals had no gap in HSE06 either.", "r²SCAN can give a metal moments that are too large, or that the real one lacks, and can choose the wrong order.", "r²SCAN's large moments on Mn made several metals' volumes over 5% too large in our tests."], "caution": "The crystal's structure or ground state is in some doubt; see the notes after the results.", "structure": {"origin_choice": 2, "cell": {"a": 10.192}, "sites": [["Mn", "8a", 0.125, 0.125, 0.125], ["Mn", "16d", 0.5, 0.5, 0.5], ["S", "32e", 0.2591, 0.2591, 0.2591]], "relaxed_in": "r²SCAN", "starting_structure": "a calculated one from the Alexandria database"}, "values": {"unscreened_plasma_energy_of_free_electrons_eV": 1.95, "lowest_plasmon_eV": 19.75, "interband_onset_eV": null, "reflectance_percent": {"450 nm": 30, "550 nm": 29, "633 nm": 26, "650 nm": 27}, "permittivity_at_633_nm": {"ε1": 4.1, "ε2": 5.8}, "dip_in_reflectance": {"wavelength_nm": 600, "reflectance_percent": 20}, "interband_ε2": {"0.5 eV": 37, "0.75 eV": 12, "1 eV": 5.1, "1.25 eV": 5.5, "1.5 eV": 5.9, "2 eV": 5.1, "3 eV": 8.6, "5 eV": 6.4}, "colour_CIELAB": {"L*": 59, "a*": -6, "b*": -6, "C*": 9}, "sunlight_absorbed_by_an_opaque_piece_percent": 66, "daylight_through_a_10_nm_film_percent": 56, "absorption_of_a_small_sphere_in_water_um2_per_um3": {"400 to 700 nm": 14, "700 to 1350 nm": 13}, "mean_interband_ε2_from_800_to_2500_nm": 10}, "ground_state": {"method": "r²SCAN", "program": "dft", "energy_above_hull_meV_per_atom": 31, "magnetic_order": "ferrimagnetic", "kind_of_order_is_decided_in_this_method": false}, "notes_on_the_results": {"notes": ["The mean ε₁ first rises through zero at 1.10 eV, but with an ε₂ of 5.2 that is too damped to count as a plasmon. The lowest zero that is sharp, or has little loss, is the plasmon at 19.75 eV.", "Up to 8 eV, the mean ε₂ of the transitions between bands has local peaks of 9.3 at 2.9 eV and 6.5 at 4.8 eV. It is already over 1 at 0.3 eV, the lowest energy that is looked at, so no onset is given. A clear window, in which it stays under 1 just above the plasmon, is looked for only where the plasmon lies under 5 eV.", "Between 0.5 and 5 eV, a small sphere of it in water absorbs with its most prominent peak at 0.98 eV, where its cross-section for each volume is 19 μm² per μm³ and ε is −3.1 + 5.5i. By 5 eV that cross-section has risen further, to 45. The sphere's plasmon needs ε₁ near −3.5 and a small ε₂.", "The remaining notes are on the crystal's structure and ground state.", "Another structure of this formula, one built by analogy with a form of V₃S₄, in space group P-1, lies 10 meV per atom below the crystal.", "The magnetic order is undecided, since the lowest states are too close to rank with confidence.", "The Mn ions lie on a symmetry axis and, by a rough count from the net moment, may have their d level partly filled, and no run started from a Jahn–Teller distortion that alternates from ion to ion. So r²SCAN could have missed a gap that needs such a distortion, or an order of the orbitals or charges.", "In its magnetic order, a distortion shifts atoms by up to 0.04 Å, which is averaged out in the structure that is given."]}, "run_times": {"this_property": ["r²SCAN single point with independent-particle optics (14 atoms, 7×7×7 k-mesh, 186 bands, k·p interpolation between the k-points, spin-polarised): 4.2 min on 4 vCPUs (Intel Xeon)."]}}